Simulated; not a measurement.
{"formula": "LiGaSiO4", "space_group": "Pna2_1", "property": "spin–orbit splittings at the band edges", "method": {"name": "r²SCAN with spin–orbit coupling", "program": "dft", "known_error": "In our tests on 11 semiconductors with no atom heavier than tellurium, r²SCAN's split-off energies were typically 5% under the measured ones (in Carrier and Wei, arXiv:cond-mat/0403409), while its gaps are usually too narrow, and its spin splittings have had only one test against measurement (Sakano et al., arXiv:1205.3005)."}, "notes": ["The bands, and so the gap, were made self-consistent with spin–orbit coupling, with no atom moved.", "Coordinates of k are in the reciprocal axes of the conventional cell.", "The remaining notes are on the crystal's structure and ground state.", "The gap in r²SCAN is typically 20 to 30% too narrow, by our tests."], "structure": {"cell": {"a": 10.106, "b": 6.632, "c": 4.965}, "sites": [["Li", "4a", 0.1486, 0.0096, 0], ["Ga", "4a", 0.1702, 0.5103, 0.0036], ["Si", "4a", 0.0925, 0.2701, 0.5047], ["O", "4a", 0.0651, 0.7333, 0.9389], ["O", "4a", 0.1194, 0.2796, 0.8285], ["O", "4a", 0.1592, 0.0627, 0.3914], ["O", "4a", 0.1682, 0.4613, 0.3678]], "relaxed_in": "r²SCAN", "starting_structure": "a calculated one from the Materials Cloud three-dimensional crystals database, as copied in the data set Massive Atomic Diversity"}, "values": {"r²SCAN_gap_without_the_coupling_eV": 5.01, "r²SCAN_gap_with_the_coupling_eV": 5.01, "valence_top_at": "near k = (0.5, 0.5, 0.42)", "conduction_bottom_at": "Γ", "valence_spin_splitting_meV": 0, "conduction_spin_splitting_meV": 0, "conduction_spin_splitting_coefficient_α_eV_Å": "under 0.05"}, "ground_state": {"method": "r²SCAN", "program": "dft", "energy_above_hull_meV_per_atom": 25, "magnetic_order": "none"}, "notes_on_the_results": {"notes": ["Without the coupling, neither edge is a threefold level that lies clear of the other bands, so no split-off energy is given.", "Spins at the valence edge: the band's two branches lie within 1 meV of each other. The edge lies 0.105 Å⁻¹ from the zone-boundary point k = (0.5, 0.5, 0.5), where time reversal makes them meet, and 11 meV higher than the band there. That is more than the splitting, so the edge has been moved by something else, and no linear coefficient describes it.", "Spins at the conduction edge: the band's two branches lie within 1 meV of each other. Near Γ they have no splitting that is linear in k, or one with a coefficient under 0.05 eV Å.", "The remaining notes are on the crystal's structure and ground state.", "The crystal lies 25 meV per atom above another structure of this formula, a measured one (COD 8104244) in space group R3."]}, "run_times": {"this_property": ["r²SCAN+SOC single point with band energies (28 atoms, 36 k-points, with a search for the band edges over many further k-points): 93 s on 16 vCPUs (AMD EPYC)."]}}